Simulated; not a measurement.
{"formula": "Sr3Ca2Cu", "space_group": "Immm", "property": "Bader charges", "method": {"name": "r²SCAN, with Bader's analysis of the density", "program": "our DFT code", "known_error": "In our tests on over 100 crystals, our DFT code's and VASP's mean charges of an element differed by 0.01 e in the median, and by about 0.3 e at most, in perchlorates, where our DFT code's match a calculation with all the electrons."}, "notes": ["Sites are numbered by element in the order of the structure's list, and are given only where an element's atoms differ by 0.05 e or more.", "A Bader charge is not an oxidation state: in a salt it's usually smaller, and in an alloy it also counts how the atoms share the space.", "Our own script averages the atoms' charges, and gives any maximum of the density on a bond between two like atoms of a non-metal or metalloid to those atoms.", "Electrons between the atoms, as in an electride, count as an atom's unless the density has a maximum there."], "structure": {"cell": {"a": 4.207, "b": 5.991, "c": 21.087}, "sites": [["Sr", "2a", 0, 0, 0], ["Sr", "4i", 0, 0, 0.3944], ["Ca", "4i", 0, 0, 0.2048], ["Cu", "2d", 0.5, 0, 0.5]], "relaxed_in": "r²SCAN", "starting_structure": "a calculated one from the Alexandria database"}, "values": {"mean_charges_e": {"Sr": 0.99, "Ca": -0.48, "Cu": -2.0}, "charges_of_unlike_sites_e": {"Sr1": 0.91, "Sr2": 1.03}, "mean_basin_volumes_Å3": {"Sr": 31.6, "Ca": 61.1, "Cu": 48.7}}, "ground_state": {"method": "r²SCAN", "program": "our DFT code", "energy_above_hull_meV_per_atom": 87, "magnetic_order": "none"}, "run_times": {"this_property": ["Our DFT code, r²SCAN single point with Bader charges (6 atoms, 336 k-points): 20 s on 4 vCPUs (AMD EPYC)."]}}